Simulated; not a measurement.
{"formula": "Sr2RhTaO6", "space_group": "I4/m", "property": "electric field gradients and quadrupole couplings", "method": {"name": "r²SCAN", "program": "dft", "known_error": "In our tests on 74 crystals, 83 quadrupole couplings of various elements lay typically 10% from the measured ones, and within 25% four times in five, though small ones can be far off."}, "notes": ["The gradients are for atoms at rest. Vzz is the tensor's principal value of largest size. A coupling is the size of eQVzz/h, for the isotope's tabulated quadrupole moment Q (Stone, IAEA, INDC(NDS)-0833, 2021). A site's number counts its element's sites in the structure's order.", "Spin–orbit coupling is left out, which can move the gradients at and beside Ta. In our tests it moved some heavy elements' by next to nothing, and Bi's in Bi₂Se₃ by over half.", "The remaining notes are on the crystal's structure and ground state.", "In our tests on compounds of Rh, Ir, Pd, Pt or Au with oxygen or a halogen, the gap in r²SCAN was typically 30 to 50% narrower than HSE06's, which may itself be too wide."], "structure": {"cell": {"a": 5.593, "c": 8.001}, "sites": [["Sr", "4d", 0, 0.5, 0.25], ["Rh", "2a", 0, 0, 0], ["Ta", "2b", 0, 0, 0.5], ["O", "4e", 0, 0, 0.2534], ["O", "8h", 0.2157, 0.2913, 0]], "relaxed_in": "r²SCAN", "starting_structure": "a calculated one, made by putting other elements into a structure from the Materials Project or the Crystallography Open Database and relaxing it with the learned potential PET-OMat"}, "values": {"sites": {"Sr": {"Vzz_1e21_V_per_m2": -3.74, "asymmetry": 0.0, "isotope": "87Sr", "quadrupole_coupling_size_MHz": 27.6, "highest_NQR_line_MHz": 4.6}, "Rh": {"Vzz_1e21_V_per_m2": 0.74, "asymmetry": 0.0}, "Ta": {"Vzz_1e21_V_per_m2": 1.94, "asymmetry": 0.0, "isotope": "181Ta", "quadrupole_coupling_size_MHz": 148, "highest_NQR_line_MHz": 31.8}, "O1": {"Vzz_1e21_V_per_m2": 7.22, "asymmetry": 0.0, "Vzz_axis": "along c (along its bonds to Rh and Ta)", "isotope": "17O", "quadrupole_coupling_size_MHz": 4.47, "highest_NQR_line_MHz": 1.34}, "O2": {"Vzz_1e21_V_per_m2": 7.48, "asymmetry": 0.03, "Vzz_axis": "at right angles to c (towards a neighbouring Rh)", "isotope": "17O", "quadrupole_coupling_size_MHz": 4.63, "highest_NQR_line_MHz": 1.39}}}, "ground_state": {"method": "r²SCAN", "program": "dft", "energy_above_hull_meV_per_atom": 0, "magnetic_order": "none"}, "notes_on_the_results": {"notes": ["By Löwdin's projections, O1's p orbital along the axis of Vzz holds 1.54 electrons, and the two across it 1.72 each on average; O2's p orbital along the axis of Vzz holds 1.53 electrons, and the two across it 1.72 each on average. These counts move charge from anions to cations, so they compare only between sites with like neighbours, and to about 0.03 electron. In our tests an imbalance of under 0.2 electron followed the gradient poorly."]}, "run_times": {"this_property": ["r²SCAN single point with electric field gradients (10 atoms, 300 k-points): 8 s on 4 vCPUs (AMD EPYC).", "r²SCAN single point (10 atoms, 300 k-points): 11 s on 4 vCPUs (AMD EPYC).", "Together these used 76 vCPU-seconds."]}}